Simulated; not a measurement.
{"series": "Guests making the same hops into vacancies of amorphous TiN, in which only the guest changes", "guest": "B", "host": "amorphous TiN", "what": "One B atom on a site of Ti, hopping into a vacancy of that site's element beside it. A real glass needn't diffuse by vacancies, which can close up, above all when it's warm.", "method": "Plane-wave PAW DFT in our DFT code, in neutral cells at the host's own lattice, with a Gaussian smearing of 0.1 eV and no vibrational terms. r²SCAN relaxed the atoms to about 0.025 eV/Å, and ran climbing-image elastic bands to 0.06, at the one k-point (¼, ¼, ¼) and without the program's default test that a top has only one unstable direction. Its energies are single points with a search for lower electronic states, on a shifted 2×2×2 mesh, with a smooth cutoff centred on 510 eV, and are extrapolated to no smearing. PBEsol and RPBE have the same structures, scaled to the host's volume in that functional, with no relaxation or search of their own, so a very low barrier can come out negative. They start from r²SCAN's state, or for a foreign guest from V to Ni afresh, with a moment on it.", "search": "The learned potential PET-MAD-S 1.6 tried 16 random vacancies, each with up to three of its nearest like atoms. 15 stayed open at both ends of a hop with a barrier, and each took its easiest such hop. r²SCAN ran 8 of them for the host's own atom, and these are among those that it confirmed. So they aren't a fair sample of all its sites, and probably favour that atom over a guest. A guest starts from that atom's band. The potential also relaxed three bowed paths for it, and r²SCAN ran the lowest that went another way, if that was about as low. Other neighbours' hops, and the vacancy's way back round the guest, weren't tried.", "definitions": "The substitution energy is that of exchanging a host atom for the guest, with both elements as reservoirs. It and the binding count from any lower state to which the host relaxed once its atom was put back (host_settled_by_eV). A vacancy's formation energy is against its own element too. The binding is positive where the guest makes the vacancy cheaper to form. The barrier is the path's top over its start. The activation over the host's own atom is the guest's barrier, less that atom's on the same hop and less the binding. An element's reference is its crystal, relaxed in each functional: α-rhombohedral B; hexagonal close-packed Ti. A rate is (kT/h) exp(−barrier/kT), with that prefactor assumed, for a guest that is already at the start. It ignores the hop back, and so is no rate of diffusion. Neighbours lie within 0.45 Å of the sum of the two covalent radii. Charges and volumes are Bader's, and are null where the program warned of unstable basins at or beside the guest, and for Be, whose charges proved erratic. Moments are Hirshfeld's, and in a host that is otherwise no magnet a small one on the cell alone may be an artefact. atoms_near lists those within 3.6 Å of the guest, by their x, y and z from it in Å. band is at the one k-point, and gives each image's distance of the guest from its start in Å, and its energy in eV. Of the other bands, an unfinished one was usually stopped as too high, so its top is no saddle, and one to no well ends under 0.05 eV below its top. band's_warnings are the program's own codes. estimated_change_at_a_relaxed_volume_eV comes from the pressures and the bulk modulus, and isn't included in any value.", "lab_check": "This sort of host hasn't been checked. In metallic glasses, changes between guests in the main method's mean activation over the host's own atom missed those in measured activation energies of diffusion by 105% of their size.", "known_errors": "Sites differ, and one guest's barriers in one host scatter by a median 60% of their mean. A missed path leaves a barrier too high. Twice as many bowed paths from another seed moved 48 barriers by a mean of 0.000 eV (0.0% of their mean size). Going from the one k-point to the mesh moved 1309 barriers of voids and vacancies by a mean of 0.05 eV (5% of their mean size), and a 3×3×3 mesh then moved 16 voids' barriers by a mean of 0.02 eV (1% of their mean size). VASP's r²SCAN, on the same structures, differed from 23 barriers by a mean of 0.005 eV (0.5% of their mean size). The test of a top's order left 13 voids' barriers unchanged, 12 of them in metallic glasses. Three more, in trial cells of nitrides, gave no comparison, as the repeat found a lower start. No larger cell was tried.", "the_host": {"cells": "2 periodic cells with no surface, chosen from four or five for a low energy and no strong Bragg peak, though so small a cell can be partly ordered or demixed. Learned potentials quenched them from the melt (PET-MAD-S 1.6 at about 700 and 2000 K/ps), with springs to keep hot anions from pairing. The learned PET-MAD-S 1.6 annealed each briefly and kept whichever of 340 or more local disturbances, swaps of unlike atoms among them, lowered it, and r²SCAN relaxed it to about zero stress. Such a glass can still settle further, and a deposited film can be more porous, less pure or crystalline.", "atoms_in_a_cell": {"N": 60, "Ti": 60}, "in_r²SCAN_without_spin": {"density_g_cm3": 4.77, "one_cell's_rough_bulk_modulus_GPa": 200, "states_at_the_Fermi_level_per_eV_and_atom": 0.4, "mean_Bader_charges_e": {"N": -1.73, "Ti": 1.73}}}, "over_the_hops": {"on_Ti_sites": {"substitution_energy_eV": {"count": 4, "mean": {"r²SCAN": 2.87, "PBEsol": 2.95, "RPBE": 2.53}, "r²SCAN's_range": [2.04, 3.67], "r²SCAN's_standard_error": 0.34, "methods'_agreement_beyond_0.05_eV": {"on_each_member's_sign": {"agree": 4, "disagree": 0}, "on_each_pair's_order": {"agree": 6, "disagree": 0}}}, "binding_to_the_vacancy_eV": {"count": 2, "mean": {"r²SCAN": 0.44, "PBEsol": 0.32, "RPBE": 0.42}, "r²SCAN's_range": [0.21, 0.67], "r²SCAN's_standard_error": 0.23, "methods'_agreement_beyond_0.05_eV": {"on_each_member's_sign": {"agree": 2, "disagree": 0}, "on_each_pair's_order": {"agree": 1, "disagree": 0}}}, "barrier_eV": {"count": 3, "mean": {"r²SCAN": 1.09, "PBEsol": 0.92, "RPBE": 1.05}, "r²SCAN's_range": [0.69, 1.37], "r²SCAN's_standard_error": 0.2, "methods'_agreement_beyond_0.05_eV": {"on_each_member's_sign": {"agree": 3, "disagree": 0}, "on_each_pair's_order": {"agree": 3, "disagree": 0}}}, "activation_over_the_host's_own_atom_eV": {"count": 2, "mean": {"r²SCAN": -0.25, "PBEsol": -0.38, "RPBE": -0.09}, "r²SCAN's_range": [-0.47, -0.04], "r²SCAN's_standard_error": 0.22, "methods'_agreement_beyond_0.05_eV": {"on_each_member's_sign": {"agree": 1, "disagree": 1}, "on_each_pair's_order": {"agree": 1, "disagree": 0}}}}}, "hops": [{"hop": 1, "cell": 1, "between_sites_of": "Ti", "no_binding": "The guest's places with and without the vacancy are 1.1 Å apart, so the difference between two sites might count as binding.", "doubts": ["At the start, the guest lies over 1 Å from its place in the hop of the host's own atom."], "barrier_eV": {"r²SCAN": 0.69, "PBEsol": 0.53, "RPBE": 0.63}, "end_over_start_eV": {"r²SCAN": 0.26, "PBEsol": 0.07, "RPBE": 0.16}, "substitution_energy_eV": {"r²SCAN": 3.01, "PBEsol": 3.17, "RPBE": 2.65}, "barrier_of_the_host's_own_atom_eV": {"r²SCAN": 0.94, "PBEsol": 0.95, "RPBE": 0.81}, "log10_of_the_hop's_rate_per_s": {"100 °C": {"r²SCAN": 3.5, "PBEsol": 5.7, "RPBE": 4.4, "spread": 2.2}, "400 °C": {"r²SCAN": 8.0, "PBEsol": 9.2, "RPBE": 8.5, "spread": 1.2}}, "in_r²SCAN": {"with_no_vacancy": {"distance_from_the_site_Å": 0.9, "neighbours": {"N": {"count": 3, "shortest_Å": 1.47, "mean_Å": 1.51}, "Ti": {"count": 3, "shortest_Å": 2.34, "mean_Å": 2.6}}, "charge_e": 2.2, "volume_Å³": 2.2, "moment_μB": 0.0}, "at_the_start": {"neighbours": {"N": {"count": 2, "shortest_Å": 1.35, "mean_Å": 1.35}, "Ti": {"count": 3, "shortest_Å": 2.54, "mean_Å": 2.77}}, "charge_e": 2.17, "volume_Å³": 2.9, "moment_μB": 0.0, "atoms_near": "N 0.59 -1.07 -0.58; N -0.45 1.17 0.51; Ti 2.05 0.28 -1.47; N 2.71 0.46 0.75; Ti 2.29 -1.49 0.92; Ti -2.17 0.70 1.76; Ti 0.10 2.86 -0.57; N -2.62 -0.99 0.99; N 1.00 -1.53 2.51; N 1.82 2.28 -1.27; Ti 0.04 2.26 2.30; N -2.49 0.12 -2.18; Ti -0.39 -3.25 -0.60; Ti 1.80 -2.44 -1.71; N -0.77 0.68 3.36"}, "at_the_top": {"neighbours": {"N": {"count": 2, "shortest_Å": 1.42, "mean_Å": 1.42}, "Ti": {"count": 1, "shortest_Å": 2.6, "mean_Å": 2.6}}, "charge_e": 2.08, "volume_Å³": 3.1, "moment_μB": 0.0}, "moving_most_across_the_top": "the guest", "at_the_end": {"neighbours": {"N": {"count": 3, "shortest_Å": 1.5, "mean_Å": 1.52}, "Ti": {"count": 3, "shortest_Å": 2.67, "mean_Å": 2.77}}, "charge_e": 2.22, "volume_Å³": 2.2, "moment_μB": 0.0}, "jump_Å": 1.11, "neighbours_left_behind": 2, "other_atoms_that_moved_over_1_Å": [], "band": [[0.0, 0.0], [0.2, 0.09], [0.4, 0.43], [0.7, 0.75], [0.9, 0.55], [1.1, 0.38], [1.1, 0.37]], "other_bands'_tops_eV": ["0.75"], "moved_with_spin": false, "rise_in_the_cell's_pressure_from_start_to_top_GPa": -0.36, "estimated_change_at_a_relaxed_volume_eV": {"barrier": -0.01}}}, {"hop": 2, "cell": 1, "between_sites_of": "Ti", "left_the_site": "With no vacancy beside it, the guest slid 1.2 Å off the site.", "doubts": ["At the start, the guest lies over 1 Å from its place in the hop of the host's own atom.", "Some of these results are doubtful; see the notes after them."], "barrier_eV": {"r²SCAN": 1.22, "PBEsol": 1.02, "RPBE": 1.19}, "end_over_start_eV": {"r²SCAN": 0.21, "PBEsol": 0.02, "RPBE": -0.03}, "substitution_energy_eV": {"r²SCAN": 2.78, "PBEsol": 3.0, "RPBE": 2.46}, "binding_to_the_vacancy_eV": {"r²SCAN": 0.21, "PBEsol": 0.21, "RPBE": 0.26}, "activation_over_the_host's_own_atom_eV": {"r²SCAN": -0.04, "PBEsol": -0.34, "RPBE": 0.13}, "barrier_of_the_host's_own_atom_eV": {"r²SCAN": 1.05, "PBEsol": 1.15, "RPBE": 0.8}, "vacancy's_formation_energy_with_no_guest_eV": {"r²SCAN": 2.95, "PBEsol": 3.41, "RPBE": 2.58}, "log10_of_the_hop's_rate_per_s": {"100 °C": {"r²SCAN": -3.6, "PBEsol": -0.9, "RPBE": -3.2, "spread": 2.7}, "400 °C": {"r²SCAN": 4.0, "PBEsol": 5.5, "RPBE": 4.2, "spread": 1.5}}, "in_r²SCAN": {"with_no_vacancy": {"distance_from_the_site_Å": 1.2, "neighbours": {"N": {"count": 2, "shortest_Å": 1.46, "mean_Å": 1.48}, "Ti": {"count": 5, "shortest_Å": 2.3, "mean_Å": 2.52}}, "charge_e": 1.14, "volume_Å³": 6.1, "moment_μB": 0.0}, "at_the_start": {"neighbours": {"N": {"count": 2, "shortest_Å": 1.44, "mean_Å": 1.45}, "Ti": {"count": 5, "shortest_Å": 2.33, "mean_Å": 2.53}}, "charge_e": 1.25, "volume_Å³": 5.8, "moment_μB": 0.0, "atoms_near": "N 0.36 1.40 0.04; N -1.03 -0.74 -0.73; Ti 2.19 0.59 -0.53; Ti 0.57 -2.05 -1.24; Ti -0.52 0.55 -2.36; Ti 1.65 -1.38 1.49; N 1.43 -0.52 -2.28; N -0.20 -1.32 2.41; Ti -1.26 -2.37 0.77; N 3.00 0.14 1.20; Ti 1.61 2.13 1.85; N 2.25 -2.48 -0.37; N -3.01 -1.14 1.43; Ti -2.63 -1.58 -1.74"}, "at_the_top": {"neighbours": {"N": {"count": 2, "shortest_Å": 1.39, "mean_Å": 1.42}, "Ti": {"count": 1, "shortest_Å": 2.51, "mean_Å": 2.51}}, "charge_e": 2.06, "volume_Å³": 3.5, "moment_μB": 0.0, "cell's_moment_μB": 0.4, "atoms_near": "N 1.09 0.87 -0.11; N -0.34 -1.22 -0.70; N -1.44 0.97 1.29; Ti 0.27 -0.12 -2.49; Ti 2.97 -0.01 -0.65; N 0.62 -2.03 2.28; N -1.40 1.10 -2.59; Ti -0.49 -3.05 0.68; N -2.25 -1.90 1.35; Ti 1.28 -2.69 -1.28; Ti -0.56 0.92 3.13; Ti 2.47 1.45 1.72; N 2.15 -1.16 -2.31; Ti -2.93 -0.16 1.75; Ti 1.82 2.87 -0.36; Ti -3.01 0.58 -1.63; Ti -1.81 -2.29 -1.89; Ti 2.48 -2.11 1.44"}, "moving_most_across_the_top": "N, 2.2 Å from the guest", "at_the_end": {"neighbours": {"N": {"count": 3, "shortest_Å": 1.44, "mean_Å": 1.48}, "Ti": {"count": 3, "shortest_Å": 2.36, "mean_Å": 2.4}}, "charge_e": 2.2, "volume_Å³": 2.3, "moment_μB": 0.0}, "jump_Å": 2.75, "neighbours_left_behind": 5, "other_atoms_that_moved_over_1_Å": [], "band": [[0.0, 0.0], [0.5, 0.46], [1.1, 1.25], [1.2, 0.37], [1.8, 0.04], [2.1, -0.25], [2.1, 0.16], [2.1, 0.41], [2.2, 0.57], [2.8, 0.19]], "band's_warnings": ["neb_end_point"], "other_bands'_tops_eV": ["1.32"], "moved_with_spin": false, "rise_in_the_cell's_pressure_from_start_to_top_GPa": -0.98, "estimated_change_at_a_relaxed_volume_eV": {"barrier": 0.0}}, "notes_on_the_results": {"doubts": ["At the end, the guest lies over 1 Å from its place in the hop of the host's own atom."]}}, {"hop": 3, "cell": 2, "between_sites_of": "Ti", "no_barrier": "From both sites the guest relaxed to within 1 Å of one place, so it makes no hop between them.", "no_binding": "The guest's places with and without the vacancy are 1.7 Å apart, so the difference between two sites might count as binding.", "substitution_energy_eV": {"r²SCAN": 3.67, "PBEsol": 3.69, "RPBE": 3.26}, "barrier_of_the_host's_own_atom_eV": {"r²SCAN": 2.2, "PBEsol": 2.25, "RPBE": 1.92}, "vacancy's_formation_energy_with_no_guest_eV": {"r²SCAN": 2.98, "PBEsol": 3.53, "RPBE": 2.64}, "in_r²SCAN": {"with_no_vacancy": {"distance_from_the_site_Å": 0.8, "neighbours": {"N": {"count": 3, "shortest_Å": 1.5, "mean_Å": 1.52}, "Ti": {"count": 2, "shortest_Å": 2.34, "mean_Å": 2.38}}, "charge_e": 2.1, "volume_Å³": 2.5, "moment_μB": 0.0}, "at_the_start": {"neighbours": {"N": {"count": 3, "shortest_Å": 1.46, "mean_Å": 1.48}, "Ti": {"count": 2, "shortest_Å": 2.6, "mean_Å": 2.72}}, "charge_e": 2.28, "volume_Å³": 2.0, "moment_μB": 0.0, "atoms_near": "N -1.28 -0.50 -0.52; N 1.08 -1.01 -0.09; N 0.04 1.33 0.68; Ti -0.81 -2.46 -0.18; Ti -1.85 1.73 1.29; N -0.04 0.74 -2.96; N 2.10 1.84 -1.30; Ti 2.86 -1.01 0.74; Ti -3.11 -0.54 0.17; Ti 1.21 1.64 2.46; N -2.42 0.10 2.10; Ti 0.57 3.17 -0.05; N -0.71 -2.47 1.97; Ti -1.96 -0.84 -2.43; N -0.05 -2.06 -2.55; Ti 1.74 -2.22 -1.68; N 0.68 -0.10 3.26"}}}, {"hop": 4, "cell": 2, "between_sites_of": "Ti", "doubts": ["Some of these results are doubtful; see the notes after them."], "barrier_eV": {"r²SCAN": 1.37, "PBEsol": 1.19, "RPBE": 1.33}, "end_over_start_eV": {"r²SCAN": 1.27, "PBEsol": 0.99, "RPBE": 1.19}, "substitution_energy_eV": {"r²SCAN": 2.04, "PBEsol": 1.94, "RPBE": 1.74}, "binding_to_the_vacancy_eV": {"r²SCAN": 0.67, "PBEsol": 0.42, "RPBE": 0.59}, "activation_over_the_host's_own_atom_eV": {"r²SCAN": -0.47, "PBEsol": -0.43, "RPBE": -0.31}, "barrier_of_the_host's_own_atom_eV": {"r²SCAN": 1.16, "PBEsol": 1.21, "RPBE": 1.05}, "vacancy's_formation_energy_with_no_guest_eV": {"r²SCAN": 2.35, "PBEsol": 2.69, "RPBE": 1.91}, "log10_of_the_hop's_rate_per_s": {"100 °C": {"r²SCAN": -5.6, "PBEsol": -3.2, "RPBE": -5.0, "spread": 2.4}, "400 °C": {"r²SCAN": 2.9, "PBEsol": 4.2, "RPBE": 3.2, "spread": 1.3}}, "in_r²SCAN": {"with_no_vacancy": {"distance_from_the_site_Å": 0.6, "neighbours": {"N": {"count": 3, "shortest_Å": 1.47, "mean_Å": 1.49}, "Ti": {"count": 4, "shortest_Å": 2.46, "mean_Å": 2.63}}, "charge_e": 2.22, "volume_Å³": 2.0, "moment_μB": 0.0, "cell's_moment_μB": 0.2}, "at_the_start": {"neighbours": {"N": {"count": 3, "shortest_Å": 1.45, "mean_Å": 1.48}, "Ti": {"count": 3, "shortest_Å": 2.73, "mean_Å": 2.81}}, "charge_e": 2.28, "volume_Å³": 1.9, "moment_μB": 0.0, "cell's_moment_μB": 0.9, "atoms_near": "N -0.66 -1.21 -0.45; N -0.67 1.18 0.56; N 1.49 0.10 -0.12; Ti 0.99 2.35 0.95; Ti 1.82 1.13 -1.85; Ti -1.01 0.99 2.51; Ti -0.82 -1.50 -2.41; N 0.24 0.91 -2.89; N -0.48 -0.73 2.95; Ti 2.45 -1.76 -1.12; Ti -0.28 -3.22 -0.16; Ti 3.06 0.04 1.21; Ti -2.73 -1.99 -0.38; N 1.30 3.04 -1.04; Ti -1.86 2.94 0.34; N -2.30 -0.30 -2.68"}, "at_the_top": {"neighbours": {"N": {"count": 3, "shortest_Å": 1.46, "mean_Å": 1.61}, "Ti": {"count": 2, "shortest_Å": 2.35, "mean_Å": 2.57}}, "charge_e": 1.74, "volume_Å³": 4.5, "moment_μB": 0.0, "cell's_moment_μB": 0.3, "atoms_near": "N 0.69 -1.27 -0.13; N 0.33 1.17 0.84; N -0.89 -0.12 -1.67; Ti -1.41 -1.87 0.24; Ti 0.32 -1.76 -2.12; N 1.68 1.02 -2.37; Ti -2.57 0.37 1.68; Ti 0.36 1.01 2.92; N 3.11 0.35 0.47; Ti -0.48 3.05 0.90; N -0.96 3.03 -1.00; Ti 1.03 -3.17 0.33; Ti 0.91 2.83 -1.68; Ti 2.48 2.12 1.31; N -0.63 -3.13 1.51; Ti -2.83 2.17 -0.39; Ti -0.13 0.87 -3.49"}, "moving_most_across_the_top": "N, 1.9 Å from the guest", "at_the_end": {"neighbours": {"N": {"count": 3, "shortest_Å": 1.48, "mean_Å": 1.52}, "Ti": {"count": 2, "shortest_Å": 2.4, "mean_Å": 2.53}}, "charge_e": 2.03, "volume_Å³": 3.0, "moment_μB": 0.0, "cell's_moment_μB": 0.4}, "jump_Å": 1.55, "neighbours_left_behind": 4, "other_atoms_that_moved_over_1_Å": [], "band": [[0.0, 0.0], [0.1, 0.21], [0.5, 0.94], [0.8, 0.86], [1.3, 0.47], [1.3, 0.47], [1.3, 0.55], [1.4, 0.94], [1.5, 1.3], [1.6, 1.22]], "moved_with_spin": false, "rise_in_the_cell's_pressure_from_start_to_top_GPa": -0.73, "estimated_change_at_a_relaxed_volume_eV": {"barrier": -0.02}}, "notes_on_the_results": {"doubts": ["At the start, a host atom lies over 1 Å from its place in the hop of the host's own atom."]}}], "run_times": ["r²SCAN relaxations and elastic bands in our DFT code, for a hop into a vacancy, 4 runs (119 atoms): 20 to 43 s each on one H200.", "searches for lower electronic states, and single points in r²SCAN, PBEsol and RPBE, in our DFT code, 6 runs (119 to 120 atoms): 33 to 145 s each on one H200.", "a search for paths on the learned potential PET-MAD-S 1.6, 4 runs (119 atoms): 60 to 753 s each on 4 vCPUs (AMD EPYC).", "r²SCAN relaxations and elastic bands in our DFT code, for a hop into a vacancy, 4 runs (119 atoms): 304 to 1,339 s each on 16 vCPUs (AMD EPYC 9755, Intel Xeon 6975P-C).", "searches for lower electronic states, and single points in r²SCAN, PBEsol and RPBE, in our DFT code, 4 runs (119 atoms): 41 to 153 s each on one H100.", "r²SCAN relaxations in our DFT code, of a guest on the host's site, 4 runs (120 atoms): 124 to 149 s each on 8 vCPUs (AMD EPYC).", "searches for lower electronic states, and single points in r²SCAN, PBEsol and RPBE, in our DFT code, 4 runs (120 atoms): 1,162 to 2,447 s each on 16 vCPUs (AMD EPYC, AMD EPYC 9755, Intel Xeon 6975P-C).", "r²SCAN relaxation of an element's crystal in our DFT code, 2 runs (2 to 12 atoms): 8 to 12 s each on 8 vCPUs (AMD EPYC).", "PBEsol relaxation of an element's crystal in our DFT code, 2 runs (2 to 12 atoms): 7 to 8 s each on 8 vCPUs (AMD EPYC).", "RPBE relaxation of an element's crystal in our DFT code, 2 runs (2 to 12 atoms): 7 to 8 s each on 8 vCPUs (AMD EPYC)."]}